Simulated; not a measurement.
{"step": "RuCl2(CO)3* → RuCl2(CO)2* + CO*", "covered_by": "Cl*, 4 in the cell, or 3.9 a nm²", "face": "Ru(0001)", "about": "Part of a network of reactions for the thermal atomic layer deposition of Ru on itself. The slab was cut from the crystal at rev-vdW-DF2's lattice (a = 2.711, c = 4.276 Å), and is 6.4 Å thick, with its lowest 50% of atoms held. In rev-vdW-DF2's tests of this slab with Cl, CO and an adatom, a finer k-mesh than the energies' moved an energy of adsorption by up to 0.01 eV (0.5%), a wider cell (where the site was the same) by 0.01 eV (0.6%), and more held layers by 0.07 eV (3.3%), where the percentages are of those energies' mean size.", "method": "Plane-wave PAW DFT in our DFT code. rev-vdW-DF2 made the structures and vibrations, from starts that learned potentials proposed, and r²SCAN+rVV10, optB88-vdW and RPBE are single points on those structures. optB88-vdW is close kin to rev-vdW-DF2, so their agreement shows little. RPBE has no dispersion, so it binds large fragments too weakly, to the slab and to each other. A star marks what is adsorbed. Energies are electronic, with no zero-point energy unless they say so. PET-MAD ran with D3 dispersion. The slab is Ru64, with its lowest 32 atoms held, in a cell of 1.02 nm² by 25 Å, with a dipole correction. Its k-mesh is 2×2 shifted for structures and 3×3 shifted for energies, which are extrapolated from a Gaussian smearing of 0.2 eV. Each energy had a search for lower electronic states. rev-vdW-DF2's also tested for a magnet, and the other methods have spin only where it found one. In a bond or a structure the slab's atoms are marked (s) and the layer's (l), and z is from the slab's highest atom under the layer alone. Atoms count as bonded within 1.22 times the sum of their covalent radii plus 0.1 Å, and hollows of different stacking aren't told apart. Wavenumbers are with the slab held still, so by the reduced mass the stretch of a bond to one of its atoms is too low, by up to about half where that atom is much the lighter. The layer is held still too, so the stretch of a heavy atom's bond to one of its light atoms can be several times too low. The layer's copies are spectators, and whatever the equation names is added to them. Every structure has that same count, which stay whole on the slab but are arranged anew, and its energy is taken against the layer alone, as its own search arranged it, which needn't be the lowest way. What is added can squeeze the spectators into the rest of a small cell, which can cost more than on a wide face at this coverage. Only a metal atom that is added, bare or in a complex, may bond to spectators, and not if one of its ligands is their like. Any other bond to one counts as another species, and so as another step. Whether such a layer would form, or last at a process's temperature, isn't tested here. Each reactant and product is at its lowest found, in a cell of its own with the whole layer. But RuCl2(CO)3* was sought by landing the free molecule, so a lower form may lie behind a barrier. A path may pass through such a form, and the values still count from the given one.", "the_layer_alone_in_rev-vdW-DF2": {"copies_by_their_bonds": {"Cl to 3 Ru": 4}}, "search": "The learned potential PET-MAD began 18 scans and 40 guesses with the bonds half made, tried tops in 64 further arrangements of the spectators, and refined the lowest. DFT tried 3 of its lowest paths, and a lower one may exist. Moves between sites, of the spectators too, are taken to be faster than the step.", "known_errors": ["Against 15 barriers of small molecules on Ru, Rh, Ir and NiAl, derived from measurements (three are those of functionals that match molecular beams, one of them RPBE), the mean absolute error was 0.41 eV (46% of the mean size) in rev-vdW-DF2, 0.50 (55%) in r²SCAN+rVV10, 0.35 (39%) in optB88-vdW and 0.16 (18%) in RPBE. On average rev-vdW-DF2 put the 7 from the gas 0.56 eV (77%) too low, the 5 splittings on the surface 0.29 eV (31%) too low and the 3 recombinations 0.28 eV (22%) too high. In rev-vdW-DF2, 29 differences between them of over 0.2 eV (0.87 on average) were 58% off, and 86% had the right sign. So rev-vdW-DF2 missed our pass mark (0.2 eV and 25%, with differences under 50% off and 85% right in sign). RPBE met it. Trends between faces are barely tested. No measured case had a halogen, a precursor or a large ligand, or was on Mo or a silicide.", "In all 26 whole reactions that were checked against tabulated enthalpies (of metal halides, carbonyls and RuO₄), all four methods put the way from the gaseous precursor to the film too far uphill, by a mean 1.6 to 1.9 eV a molecule (47% to 57% of the mean size). Their spread doesn't show this error, and how it's shared among the steps is unknown.", "That check is of clean faces. Among spectators only two values were checked, water's binding among O on Ru and CO's barrier to burning among O on Rh (with 0.44 of a layer, against the measured 0.5), and the mean absolute error was 0.18 eV (20% of the mean size) in rev-vdW-DF2, 0.33 (37%) in r²SCAN+rVV10, 0.18 (21%) in optB88-vdW and 0.27 (30%) in RPBE. These are too few for a pass.", "A lower arrangement may exist. A fragment that is no step's reactant has seldom had such a start.", "Of 161 random states and tops on covered faces, a search twice as long from another seed found one lower by over 0.1 eV for 29 (18%), by 1.12 eV at most, and only a higher one for 25. It found one for 1 of the 2 that had none.", "In 14 random cases with no spin in the narrower cells, VASP's r²SCAN+rVV10 gave the saddles' heights over their two ends within 0.008 eV of this program's on average (1.0% of their mean size), and 0.04 eV at worst."], "outcome": "The top is a saddle that was converged on DFT's forces, with a negative curvature along its mode. DFT relaxations from its two sides gave the structures before and after it. Those could stop at 0.05 eV/Å, so either may be a shelf and no true minimum.", "top_above_the_reactants_eV": {"covered": {"rev-vdW-DF2": 0.14, "r²SCAN+rVV10": 0.05, "optB88-vdW": 0.23, "RPBE": 0.33, "range": "0.28 eV, 149% of their mean size (0.18 eV without RPBE)"}, "clean": {"rev-vdW-DF2": 0.2, "r²SCAN+rVV10": 0.15, "optB88-vdW": 0.2, "RPBE": 0.19}}, "top_above_the_free_molecule_eV": {"covered": {"rev-vdW-DF2": -3.86, "r²SCAN+rVV10": -4.43, "optB88-vdW": -3.78, "RPBE": -1.3, "range": "3.13 eV, 94% of their mean size (0.65 eV without RPBE)", "signs": "agree"}, "clean": {"rev-vdW-DF2": -4.63, "r²SCAN+rVV10": -5.22, "optB88-vdW": -4.54, "RPBE": -2.5}}, "rise_of_the_top_from_the_clean_face_eV": {"rev-vdW-DF2": 0.77, "r²SCAN+rVV10": 0.79, "optB88-vdW": 0.76, "RPBE": 1.2, "range": "0.44 eV, 50% of their mean size (0.03 eV without RPBE)", "signs": "agree"}, "rates": {"about": "By transition-state theory, at kT/h over the highest in free energy of the top and the two sides, with no tunnelling, diffusion or count of equivalent paths. Where two fragments meet, a constant is per site, and is to be multiplied by both coverages. The adsorbate's atoms vibrate harmonically on a rigid slab, with imaginary modes and those under 50 cm⁻¹ raised to that, which understates the entropy of what is loosely bound. They leave out the layer's own vibrations and the entropy of its arrangements. The products apart have no energy here, so no rise to them is counted.", "°C": [200, 300, 400], "forward": {"rev-vdW-DF2_zero_point_change_to_the_top_eV": -0.02, "rev-vdW-DF2_prefactor_over_the_top_at_300_°C_per_s": "8.2e+11", "log10_rate_constant_per_s": {"rev-vdW-DF2": [10.7, 10.9, 11.0], "r²SCAN+rVV10": [11.6, 11.6, 11.7], "optB88-vdW": [9.7, 10.1, 10.3], "RPBE": [8.7, 9.2, 9.6], "range": [2.9, 2.4, 2.1], "range_without_RPBE": [1.9, 1.5, 1.4]}}, "from_the_gas": {"about": "Of an ideal gas that is trapped at every collision, and then either leaves or takes this step, on 15 sites a nm². It assumes a free way to where the path begins, which may be a ready hole in the layer, so the real chance may be orders of magnitude lower.", "collisions_per_site_and_s_at_10_Pa": [5000.0, 4600.0, 4200.0], "log10_chance_per_collision_if_the_way_in_is_free": {"rev-vdW-DF2": [0.0, 0.0, 0.0], "r²SCAN+rVV10": [0.0, 0.0, 0.0], "optB88-vdW": [0.0, 0.0, 0.0], "RPBE": [0.0, 0.0, 0.0], "range": [0.0, 0.0, 0.0], "range_without_RPBE": [0.0, 0.0, 0.0]}}}, "in_rev-vdW-DF2": {"apart": {"RuCl2(CO)3*": "Ru to 3 Ru; C to 1 Ru; Cl to 1 Ru; Cl to 3 Ru"}, "along_the_path": {"before": {"eV_against_the_top_on_the_structures_mesh": -0.03, "parting_Ru1–C2_Å": 2.22, "bonded": "Ru to 3 Ru; C to 1 Ru; C to 2 Ru; O to 1 Ru; Cl to 1 Ru (×2)"}, "top": {"eV_against_the_top_on_the_structures_mesh": 0.0, "parting_Ru1–C2_Å": 2.88, "bonded": "Ru to 3 Ru; C to 1 Ru; C to 3 Ru; O to 1 Ru; Cl to 1 Ru (×2)"}, "after": {"eV_against_the_top_on_the_structures_mesh": -0.04, "parting_Ru1–C2_Å": 3.43, "bonded": "Ru to 3 Ru; C to 2 Ru; C to 3 Ru; O to 1 Ru; Cl to 1 Ru (×2)"}}, "at_the_top": {"bonds_to_the_slab_Å": {"Ru1–Ru(s)": [2.59, 2.72, 2.85], "C2–Ru(s)": [1.89], "C6–Ru(s)": [2.18, 2.26, 2.39], "O7–Ru(s)": [2.16], "Cl8–Ru(s)": [2.42], "Cl9–Ru(s)": [2.4]}, "own_bonds_Å": {"C2–O3": 1.16, "Ru1–C4": 1.89, "C4–O5": 1.15, "Ru1–C6": 1.94, "C6–O7": 1.24, "Ru1–Cl8": 2.4, "Ru1–Cl9": 2.43}, "bader_charge_e": -1.15, "bader_charges_e": {"Ru1": 0.68, "C2": 0.84, "O3": -1.1, "C4": 0.95, "O5": -1.08, "C6": 0.45, "O7": -1.06, "Cl8": -0.42, "Cl9": -0.41}, "work_function_eV": {"the_layer_alone": 5.07, "with_it": 5.69}, "wavenumbers_cm-1": "42 52 59 66 79 91 106 129 146 162 197 220 242 270 279 312 365 400 416 436 441 457 484 531 1455 1923 1999", "to_the_nearest_spectators_Å": ["O3–Cl(l) 3.15", "Cl8–Cl(l) 3.36", "Cl9–Cl(l) 3.58"], "structure_Å": "Ru1 0.00 0.00 2.24; C2 2.77 0.79 2.03; O3 3.25 0.78 3.09; C4 0.05 0.59 4.04; O5 0.09 0.98 5.12; C6 0.20 1.84 1.69; O7 0.35 3.00 2.13; Cl8 1.02 -2.17 2.34; Cl9 -2.18 -1.06 2.40; Ru(s) 1.93 0.89 0.34; Ru(s) -0.81 0.96 -0.03; Ru(s) 0.61 -1.49 0.05; Ru(s) 0.57 3.29 0.00; Ru(s) -2.14 -1.40 0.03; Cl(l) 6.03 1.67 1.92; Cl(l) 2.78 -5.01 2.02; Cl(l) -2.17 -4.60 1.92"}}, "doubts": ["The barrier to getting through the layer from the gas has no estimate here, and may be what limits this step.", "Some of these results are doubtful; see the notes after them."], "notes_on_the_results": {"doubts": ["In rev-vdW-DF2 1 of 5 starts of RuCl2(CO)3* on the clean face didn't stay as they were. The lowest of those became RuCl(CO)3* + Cl*, 0.22 eV below the given state, which may be short-lived.", "On PET-MAD 61 of 112 starts of RuCl2(CO)3* on the clean face broke up, so it may split as it lands. Its state is only the lowest that stayed whole.", "On a rigid slab the saddle has no imaginary mode, so its lowest one is left out of the rates."]}, "run_times": ["a search for a fragment's layers with the learned potential PET-MAD (77 atoms): 969 s on 16 vCPUs (AMD EPYC).", "anneals by molecular dynamics, and relaxations with a learned potential, and not DFT (68 atoms): 129 s on one shared H100.", "relaxations with a learned potential, and not DFT (68 atoms): 1 s on one shared H100.", "rev-vdW-DF2 relaxation of a slab in our DFT code, 5 runs (68 atoms): 34 to 53 s each on 16 vCPUs (AMD EPYC).", "rev-vdW-DF2 single point on a slab in our DFT code, with a search for lower electronic states, 4 runs (68 to 77 atoms): 22 to 821 s each on 16 vCPUs (AMD EPYC, Intel Xeon).", "a search for a fragment's poses with the learned potential PET-MAD (73 atoms): 841 s on 16 vCPUs (AMD EPYC).", "a search for a step's saddles with the learned potential PET-MAD, 2 runs (73 to 77 atoms): 927 to 1,603 s each on 16 vCPUs (AMD EPYC, Intel Xeon).", "a search for a fragment's poses among spectators with the learned potential PET-MAD (77 atoms): 740 s on 16 vCPUs (AMD EPYC).", "rev-vdW-DF2 search for a saddle and its ends in our DFT code, with the learned potential PET-MAD choosing the steps (77 atoms): 979 s on 16 vCPUs (Intel Xeon).", "r²SCAN+rVV10 single point on a slab in our DFT code, with a search for lower electronic states, 2 runs (68 to 77 atoms): 183 to 283 s each on 16 vCPUs (AMD EPYC, Intel Xeon).", "optB88-vdW single point on a slab in our DFT code, with a search for lower electronic states, 2 runs (68 to 77 atoms): 52 to 64 s each on 16 vCPUs (AMD EPYC, Intel Xeon).", "RPBE single point on a slab in our DFT code, with a search for lower electronic states, 2 runs (68 to 77 atoms): 50 to 53 s each on 16 vCPUs (AMD EPYC).", "rev-vdW-DF2 force constants of an adsorbate by finite differences in our DFT code, 2 runs (77 atoms): 591 to 723 s each on 16 vCPUs (AMD EPYC, Intel Xeon)."]}